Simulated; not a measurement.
{"formula": "Ce3Al", "space_group": "P6_3/mmc", "property": "relaxed structure and ground state", "method": {"name": "PBE+D3", "program": "dft", "in_general": "The crystal is relaxed with density functional theory in a plane-wave PAW code, using PBE+D3, with spin. That is PBE, a GGA functional, with the D3(BJ) correction for dispersion forces. DFT starts from a learned potential's guess (PET-MAD or PET-OMat) where that lies near the starting structure, and from the starting structure too where the guess goes far. A few collinear magnetic orders are tried wherever a moment survives, and the relaxation keeps the starting symmetry unless such an order lowers it. All this is at 0 K, for perfectly ordered crystals, without zero-point energy, spin–orbit coupling or a Hubbard U."}, "notes": ["Ce's 4f electrons are in the valence. Functionals often place such levels poorly, and we haven't tested PBE+D3 on them."], "values": {"volume_Å3_per_atom": 24.04, "density_g_per_cm3": 7.72, "formation_energy_eV_per_atom": -0.119, "band_gap_eV": 0.0, "magnetic_order": "none"}, "structure": {"cell": {"a": 6.61, "c": 5.084}, "sites": [["Ce", "6h", 0.8198, 0.6396, 0.25], ["Al", "2c", "1/3", "2/3", 0.25]], "relaxed_in": "PBE+D3", "starting_structure": "a measured one from the Crystallography Open Database", "before_relaxation": {"space_group": "P6_3/mmc", "cell": {"a": 7.043, "c": 5.451}, "sites": [["Ce", "6h", 0.8238, 0.6476, 0.25], ["Al", "2c", "1/3", "2/3", 0.25]]}}, "measured": ["Measured at an unlisted temperature: a = 7.043 Å and c = 5.451 Å (Havinga, Journal of the Less-Common Metals 41, 241, 1975; COD 1540060). The relaxed volume is 17.9% smaller. In the measured cell, the relaxed fractional coordinates put every atom within 0.05 Å of its measured place."], "notes_on_the_results": {"notes": ["Relaxed Ce₃Al: space group P6_3/mmc, 8 atoms in the primitive cell, 24.04 Å³ per atom, 7.72 g/cm³", "Neighbours: Ce has 8 Ce (2 at 3.04, 4 at 3.27 and 2 at 3.57 Å) and 4 Al (2 at 3.09 and 2 at 3.31 Å) [anticuboctahedron]. Al has 12 Ce (6 at 3.09 and 6 at 3.31 Å) [anticuboctahedron].", "DFT ends in this structure both from the starting structure and from a learned potential's guess.", "Formation energy: −0.119 eV per atom, from fcc Ce (space group Fm-3m) and fcc Al (space group Fm-3m).", "Magnetism: no moments.", "This is the lowest state found from eight collinear starts. On the structure relaxed from parallel spins, rougher runs with fewer k-points give the states these energies in meV per Ce: parallel, −0.3; no moments, 0. With each relaxed and with the full k-points, the lowest of them loses its moments.", "Band gap (PBE+D3): none, so it is a metal. The density of states at the Fermi level, averaged over about 0.1 eV, is 3.05 per eV per atom."]}, "run_times": {"this_calculation": ["PBE+D3 single point, 15 runs: from 3 s (8 atoms, 189 k-points, light settings) to 3.3 min (16 atoms, 126 k-points, spin-polarised, light settings) on 4 vCPUs (AMD EPYC), summing to 12 min.", "PBE+D3 single point, 2 runs (8 atoms, 189 k-points, spin-polarised, light settings): 25 s to 1.9 min each on 16 vCPUs.", "PBE+D3 relaxation, 4 runs (8 atoms): from 7 s (96 k-points, 2 steps) to 34 s (80 k-points, spin-polarised, 5 steps) on 4 vCPUs (AMD EPYC), summing to 1.8 min.", "PBE+D3 single point with band energies (8 atoms, 288 k-points, bands at 116 k-points): 42 s on 4 vCPUs (Intel Xeon).", "s-dftd3, D3 dispersion energies at several volumes (8 atoms): 1 s on 4 vCPUs (Intel Xeon).", "Together these used 95 vCPU-minutes."]}}